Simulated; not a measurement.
{"formula": "Er(SeO3)F", "space_group": "P2_1/c", "property": "phonon spectrum", "method": {"name": "harmonic phonons by finite displacements in r²SCAN", "program": "Our DFT code for the forces and phonopy 4.13 for the interpolation, with our own scripts for the force constants and sums", "known_error": "In our tests of r²SCAN on insulators without moments, the highest optical frequency at Γ, without any longitudinal shift, was typically 1.3% from the measured one (91 crystals) and the entropy at 298 K 1.2% (62), with nine in ten within about 6 and 4%, but one soft polar mode was 30% too low."}, "notes": ["The force constants are from frozen waves at 8 distinct wavevectors, on a superlattice that is at least 13 Å across.", "The LO–TO splitting is from Born charges and ε∞ found by perturbation theory in our DFT code with r²SCAN.", "The optical frequencies at Γ are without the shift of the longitudinal modes.", "The sums over the modes are given whether or not the crystal survives to each temperature, and leave out anharmonicity and thermal expansion.", "The sums also lack the part of the 4f electrons that are held in the core.", "An instability between the calculated wavevectors could be missed, as could a weak one to a uniform strain.", "The Debye temperature is that of a Debye spectrum with the same mean frequency, and can lie far from the usual one, which rests on the sound waves.", "The dispersion's lines are in the reciprocal axes of the conventional cell, and run from Γ up to the wave that doubles the primitive cell. A point with * is interpolated, which is least sure for the lowest branches, and can make a real mode imaginary. At ζ = 0 the longitudinal modes have their shift for that direction.", "Wavevectors q are in the reciprocal axes of the conventional cell.", "Our tests of these vibrations against measurement had no crystal with a partly filled 4f shell in the core.", "The remaining notes are on the crystal's structure and ground state.", "Er is calculated as trivalent, with its 4f electrons held in the core, so their moment and levels are left out. Its PAW file is pslibrary's, regenerated with an added f projector that was set by agreement with VASP.", "The gap in r²SCAN is usually too narrow, but the 4f levels that are left out, above all Pr's and Tb's, can really lie inside a wide gap, and make the real one narrower still."], "structure": {"cell": {"a": 6.526, "b": 6.854, "c": 7.105, "beta": 98.58}, "sites": [["Er", "4e", 0.1377, 0.1413, 0.3245], ["Se", "4e", 0.3532, 0.6188, 0.2899], ["O", "4e", 0.1749, 0.0315, 0.6486], ["O", "4e", 0.1778, 0.6932, 0.7799], ["O", "4e", 0.4836, 0.1851, 0.361], ["F", "4e", 0.1636, 0.1179, 0.0252]], "relaxed_in": "r²SCAN", "starting_structure": "a calculated one from the Materials Project"}, "values": {"has_imaginary_modes": false, "highest_frequency_cm-1": 876, "optical_frequencies_at_gamma_cm-1": [62, 74, 91, 98, 104, 108, 109, 112, 115, 120, 121, 122, 131, 136, 141, 150, 151, 166, 174, 177, 179, 191, 199, 206, 208, 210, 216, 218, 229, 242, 246, 256, 266, 276, 276, 286, 286, 313, 325, 337, 341, 354, 362, 377, 384, 402, 406, 431, 437, 446, 449, 475, 476, 479, 481, 487, 490, 642, 648, 681, 683, 741, 747, 750, 759, 818, 822, 824, 842], "highest_longitudinal_frequency_at_gamma_cm-1": 876, "frequencies_at_zone_boundary_cm-1": {"q = (1/2, 0, 0)": [39, 52, 55, 87, 87, 99, 105, 107, 113, 114, 115, 115, 120, 129, 133, 140, 141, 142, 142, 164, 170, 174, 174, 186, 197, 197, 200, 215, 216, 222, 224, 225, 239, 262, 262, 268, 273, 282, 292, 297, 317, 327, 337, 354, 356, 364, 366, 371, 402, 410, 435, 437, 445, 453, 459, 460, 474, 493, 515, 521, 637, 653, 675, 694, 730, 756, 768, 811, 821, 825, 847, 857], "q = (0, 0, 1/2)": [46, 46, 61, 61, 90, 90, 96, 96, 107, 107, 116, 116, 125, 125, 131, 131, 140, 140, 151, 151, 161, 161, 176, 176, 199, 199, 204, 204, 213, 213, 222, 222, 248, 248, 267, 267, 280, 280, 282, 282, 328, 328, 331, 331, 359, 359, 382, 382, 424, 424, 433, 433, 461, 461, 479, 479, 482, 482, 497, 497, 647, 647, 692, 692, 746, 746, 751, 751, 822, 822, 841, 841], "q = (0, 1/2, 0)": [57, 57, 63, 63, 79, 79, 89, 89, 107, 107, 116, 116, 126, 126, 135, 135, 148, 148, 151, 151, 167, 167, 183, 183, 191, 191, 208, 208, 220, 220, 221, 221, 238, 238, 253, 253, 281, 281, 287, 287, 325, 325, 354, 354, 371, 371, 372, 372, 410, 410, 424, 424, 449, 449, 476, 476, 480, 480, 497, 497, 666, 666, 702, 702, 749, 749, 753, 753, 821, 821, 840, 840], "q = (1/2, 0, 1/2)": [62, 62, 80, 80, 94, 94, 104, 104, 110, 110, 114, 114, 132, 132, 138, 138, 143, 143, 155, 155, 162, 162, 182, 182, 194, 194, 208, 208, 209, 209, 223, 223, 248, 248, 271, 271, 283, 283, 291, 291, 328, 328, 341, 341, 362, 362, 370, 370, 421, 421, 431, 431, 449, 449, 461, 461, 480, 480, 518, 518, 643, 643, 688, 688, 736, 736, 794, 794, 821, 821, 850, 850], "q = (1/2, 1/2, 0)": [63, 63, 86, 86, 90, 90, 94, 94, 105, 105, 122, 122, 125, 125, 135, 135, 156, 156, 160, 160, 168, 168, 183, 183, 194, 194, 205, 205, 210, 210, 232, 232, 246, 246, 263, 263, 279, 279, 288, 288, 329, 329, 346, 346, 367, 367, 380, 380, 412, 412, 425, 425, 447, 447, 464, 464, 479, 479, 511, 511, 655, 655, 671, 671, 749, 749, 786, 786, 826, 826, 846, 846], "q = (0, 1/2, 1/2)": [71, 71, 71, 71, 78, 78, 90, 90, 116, 116, 118, 118, 122, 122, 133, 133, 145, 145, 150, 150, 153, 153, 180, 180, 200, 200, 208, 208, 219, 219, 220, 220, 243, 243, 246, 246, 281, 281, 290, 290, 336, 336, 351, 351, 363, 363, 375, 375, 419, 419, 430, 430, 456, 456, 470, 470, 481, 481, 488, 488, 677, 677, 688, 688, 741, 741, 754, 754, 824, 824, 839, 839], "q = (1/2, 1/2, 1/2)": [77, 77, 82, 82, 98, 98, 100, 100, 108, 108, 114, 114, 130, 130, 134, 134, 141, 141, 160, 160, 170, 170, 186, 186, 192, 192, 196, 196, 221, 221, 224, 224, 250, 250, 257, 257, 277, 277, 294, 294, 339, 339, 351, 351, 364, 364, 372, 372, 415, 415, 427, 427, 448, 448, 461, 461, 490, 490, 498, 498, 652, 652, 676, 676, 763, 763, 769, 769, 828, 828, 846, 846]}, "dispersion_cm-1": {"(ζ, 0, 0)": {"ζ = 0": [0, 0, 0, 62, 74, 91, 98, 104, 108, 109, 113, 115, 121, 122, 122, 131, 141, 142, 150, 152, 166, 175, 177, 180, 191, 199, 206, 207, 210, 218, 229, 239, 242, 256, 267, 271, 276, 276, 286, 297, 320, 325, 337, 341, 354, 362, 378, 384, 405, 406, 431, 437, 449, 455, 475, 476, 481, 487, 490, 525, 642, 648, 683, 683, 741, 750, 759, 800, 822, 824, 842, 856], "ζ = 1/4*": [28, 30, 64, 75, 78, 94, 101, 101, 110, 112, 115, 119, 120, 121, 130, 133, 137, 141, 152, 157, 164, 166, 180, 185, 193, 201, 204, 208, 214, 221, 231, 234, 238, 264, 264, 271, 273, 279, 285, 297, 318, 327, 337, 346, 355, 362, 373, 380, 403, 408, 434, 436, 450, 455, 458, 468, 478, 490, 509, 523, 639, 650, 679, 689, 734, 757, 760, 806, 822, 824, 844, 857], "ζ = 1/2": [39, 52, 55, 87, 87, 99, 105, 107, 113, 114, 115, 115, 120, 129, 133, 140, 141, 142, 142, 164, 170, 174, 174, 186, 197, 197, 200, 215, 216, 222, 224, 225, 239, 262, 262, 268, 273, 282, 292, 297, 317, 327, 337, 354, 356, 364, 366, 371, 402, 410, 435, 437, 445, 453, 459, 460, 474, 493, 515, 521, 637, 653, 675, 694, 730, 756, 768, 811, 821, 825, 847, 857]}, "(0, ζ, 0)": {"ζ = 0": [0, 0, 0, 62, 74, 91, 98, 104, 109, 109, 112, 120, 121, 122, 131, 131, 136, 150, 151, 163, 166, 175, 177, 179, 191, 199, 206, 207, 210, 216, 218, 229, 242, 246, 261, 267, 276, 285, 286, 288, 313, 325, 340, 354, 362, 367, 377, 384, 402, 406, 432, 437, 446, 449, 475, 476, 479, 481, 490, 511, 648, 681, 683, 704, 747, 750, 754, 759, 818, 824, 840, 842], "ζ = 1/4*": [30, 33, 49, 67, 74, 84, 95, 104, 105, 107, 109, 117, 122, 129, 131, 134, 147, 151, 151, 159, 162, 174, 175, 184, 192, 196, 203, 211, 212, 217, 222, 227, 237, 249, 251, 261, 276, 281, 284, 295, 316, 328, 341, 359, 365, 370, 372, 381, 404, 409, 427, 433, 446, 450, 475, 475, 480, 481, 491, 506, 655, 673, 694, 704, 747, 751, 753, 756, 819, 823, 839, 841], "ζ = 1/2": [57, 57, 63, 63, 79, 79, 89, 89, 107, 107, 116, 116, 126, 126, 135, 135, 148, 148, 151, 151, 167, 167, 183, 183, 191, 191, 208, 208, 220, 220, 221, 221, 238, 238, 253, 253, 281, 281, 287, 287, 325, 325, 354, 354, 371, 371, 372, 372, 410, 410, 424, 424, 449, 449, 476, 476, 480, 480, 497, 497, 666, 666, 702, 702, 749, 749, 753, 753, 821, 821, 840, 840]}, "(0, 0, ζ)": {"ζ = 0": [0, 0, 0, 62, 74, 91, 98, 104, 108, 109, 112, 115, 121, 122, 131, 135, 139, 141, 150, 151, 166, 175, 177, 179, 191, 199, 206, 207, 210, 216, 218, 229, 242, 254, 256, 267, 276, 276, 286, 286, 317, 325, 337, 341, 354, 362, 378, 384, 406, 431, 437, 438, 449, 475, 476, 479, 481, 487, 490, 501, 642, 648, 683, 703, 741, 749, 750, 759, 822, 824, 838, 842], "ζ = 1/4*": [26, 31, 53, 58, 82, 90, 93, 100, 103, 108, 117, 119, 123, 127, 128, 134, 139, 140, 147, 157, 161, 170, 175, 178, 197, 200, 204, 205, 210, 217, 218, 227, 243, 252, 259, 269, 276, 278, 284, 286, 320, 326, 334, 338, 356, 361, 380, 383, 412, 432, 434, 435, 454, 468, 478, 479, 482, 484, 493, 500, 644, 648, 686, 700, 743, 748, 749, 757, 822, 823, 839, 841], "ζ = 1/2": [46, 46, 61, 61, 90, 90, 96, 96, 107, 107, 116, 116, 125, 125, 131, 131, 140, 140, 151, 151, 161, 161, 176, 176, 199, 199, 204, 204, 213, 213, 222, 222, 248, 248, 267, 267, 280, 280, 282, 282, 328, 328, 331, 331, 359, 359, 382, 382, 424, 424, 433, 433, 461, 461, 479, 479, 482, 482, 497, 497, 647, 647, 692, 692, 746, 746, 751, 751, 822, 822, 841, 841]}}, "density_of_states": {"bin_width_cm-1": 50, "percent_of_modes": [1, 9, 15, 11, 11, 9, 5, 6, 7, 8, 2, 0, 1, 5, 2, 3, 5, 0]}, "mean_frequency_cm-1": 335, "mean_frequency_by_element_cm-1": {"Er": 134, "Se": 266, "O": 434, "F": 305}, "debye_temperature_of_the_mean_frequency_K": 642, "widest_gap_cm-1": 107, "branch_groups": [{"branches": 40, "range_cm-1": [0, 298], "kinetic_energy_percent": {"O": 36, "Er": 29, "Se": 22, "F": 13}}, {"branches": 8, "range_cm-1": [313, 384], "kinetic_energy_percent": {"O": 52, "F": 41}}, {"branches": 12, "range_cm-1": [401, 530], "kinetic_energy_percent": {"O": 60, "F": 29}}, {"branches": 4, "range_cm-1": [637, 705], "kinetic_energy_percent": {"O": 84, "Se": 14}}, {"branches": 8, "range_cm-1": [730, 876], "kinetic_energy_percent": {"O": 86, "Se": 13}}], "zero_point_energy_meV_per_atom": 62.2, "vibrational_free_energy_meV_per_atom": {"50 K": 62, "100 K": 60, "200 K": 49, "298 K": 30, "600 K": -66, "1000 K": -248}, "vibrational_entropy_J_per_K_mol_atoms": {"50 K": 1.8, "100 K": 6.3, "200 K": 15.2, "298 K": 22.3, "600 K": 37.4, "1000 K": 49.6}, "isochoric_heat_capacity_J_per_K_mol_atoms": {"50 K": 3.9, "100 K": 9.4, "200 K": 16.2, "298 K": 19.6, "600 K": 23.2, "1000 K": 24.3}, "isochoric_specific_heat_at_298_K_J_per_g_K": 0.375, "mean_on_site_force_constant_N_per_m": {"Er": 236, "Se": 548, "O": 229, "F": 121}, "rms_displacement_along_one_axis_at_298_K_Å": {"Er": 0.071, "Se": 0.074, "O": 0.096, "F": 0.103}, "rms_displacement_along_one_axis_at_0_K_Å": {"Er": 0.031, "Se": 0.036, "O": 0.06, "F": 0.061}, "rms_displacement_by_axis_at_298_K_Å": {"Er": {"a": 0.067, "b": 0.075, "c": 0.071}, "Se": {"a": 0.067, "b": 0.074, "c": 0.081}, "O": {"a": 0.08, "b": 0.098, "c": 0.107}, "F": {"a": 0.131, "b": 0.088, "c": 0.08}}}, "ground_state": {"method": "r²SCAN", "program": "our DFT code", "energy_above_hull_meV_per_atom": 0, "magnetic_order_without_4f_moments": "none"}, "notes_on_the_results": {"notes": ["The zone's boundary is listed only where a wave doubles the cell. The softest mode there has 63% of its kinetic energy on Er, 15% on Se and 12% on O, and moves the atoms mostly along b."]}, "run_times": {"this_property": ["Our DFT code, r²SCAN single point, 37 runs (24 atoms, 32 k-points): 25 to 45 s each on 4 vCPUs (AMD EPYC), summing to 22 min.", "Our DFT code, r²SCAN single point, 126 runs (48 atoms, 16 k-points): 19 to 43 s each on 16 vCPUs, summing to 63 min.", "Our DFT code, r²SCAN DFPT permittivity and Born charges with their ground state (24 atoms, 36 k-points): 2.5 min on 16 vCPUs (AMD EPYC).", "phonopy, phonon spectrum and thermal properties from given force constants (24 atoms): 7 s on 4 vCPUs (AMD EPYC).", "phonopy, phonon density of states from given force constants (24 atoms): 4 s on 4 vCPUs (AMD EPYC).", "phonopy, phonon dispersion from given force constants (24 atoms): 2 s on 4 vCPUs (AMD EPYC).", "Together these used 19 vCPU-hours."]}}